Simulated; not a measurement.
{"formula": "TiNi3", "space_group": "P6_3/mmc", "property": "the elastic constants, and the bulk, shear and Young's moduli", "method": {"name": "small strains, starting from the crystal as relaxed in AM05", "program": "VASP 6.6.1", "run_in": "AM05", "as_run": ["VASP strained the relaxed crystal, in AM05."], "in_general": "The cell is strained slightly along each independent direction, its atoms are relaxed, and the elastic constants are read from the stresses, in the ground state's own method and magnetic order. The moduli are Hill's means for a dense polycrystal at 0 K. They say how a perfect crystal gives at first, and nothing of when it yields or breaks. Our DFT code, VASP or ABINIT gives the forces and stresses, and our own scripts fit the constants to them. Outside our DFT code they also relax the atoms, and they correct VASP's stress for its cutoff."}, "notes": ["VASP strained the relaxed crystal, in AM05."], "structure": {"cell": {"a": 5.032, "c": 8.208}, "sites": [["Ti", "2a", 0, 0, 0], ["Ti", "2c", "1/3", "2/3", 0.25], ["Ni", "6g", 0.5, 0, 0], ["Ni", "6h", 0.828, 0.656, 0.25]], "relaxed_in": "AM05", "starting_structure": "a measured one from the Crystallography Open Database"}, "values": {"bulk_modulus_in_GPa": 214, "shear_modulus_in_GPa": 111, "Young's_modulus_in_GPa": 284}, "notes_on_the_results": {"notes": ["Elastic constants in GPa (atoms relaxed under strains of about 2%, x along a and y in the plane of a and b): C₁₁ = 375, C₁₂ = 146, C₁₃ = 121, C₃₃ = 405, C₄₄ = 95.1.", "A polycrystal, by Hill's mean: bulk modulus 214 GPa, shear modulus 111 GPa, Young's modulus 284 GPa, Poisson's ratio 0.28."]}, "run_times": {"this_calculation": ["The learned potential PET-OMat, finite-difference Hessian to precondition DFT's relaxation, 4 runs (16 atoms): 10 to 11 s each on 4 vCPUs (Intel Xeon), summing to 42 s.", "VASP, AM05 relaxation in a fixed cell for the elastic constants, 4 runs (16 atoms, 1,008 k-points): from 8.0 min (2 steps) to 69 min (4 steps) on 32 vCPUs, summing to 2.3 h.", "Together these used 74 vCPU-hours."]}}